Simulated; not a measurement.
{"formula": "ScZnIn", "space_group": "P6_3/mmc", "property": "orbital make-up of the electronic states", "method": {"name": "r²SCAN, with Löwdin's projections of the states", "program": "our DFT code", "known_error": "In our tests on 61 crystals, our DFT code and VASP agreed within 0.05 eV on a centre and 1 point on a share nine times in ten, but another choice of orbitals often changes a share by 10 to 60% of itself, and typically moves a centre by 0.1 eV, or by 0.3 for an early metal's d and 0.7 for a metal's p."}, "notes": ["Our DFT code projects the states on free atoms' orbitals, made orthogonal by Löwdin's method, and our own script averages over energy, so counts and shares are approximate.", "A shell's centre is the mean energy of the middle 80% of its filled states, over all its element's atoms, and its marks are the means around their 10% and 90% points. Its count includes its share of the bonds, so a formally empty shell has one too.", "In our tests against measurement (in arXiv:1505.05245 and arXiv:2007.11150), r²SCAN put the d states of Zn and Cd 1.6 to 3.2 eV too high.", "Energies are from the Fermi level, and states are counted down to −17 eV. A shell may have gaps between its marks, so its centre is a mean and needn't be a level. Weight in a distant band can pull a mark far out, and the centre too.", "Densities of states are of both spins, and are converged to about 5%, except beside narrow peaks and in dips. Those at the Fermi level are averaged over about 0.1 eV, so beside a steep edge they take in its tail.", "The rest of the states lies in shells that aren't named, such as most elements' outer s, or in no orbital, as between the atoms. Most metals' empty p shells aren't projected on, so their neighbours' counts and shares take in part of that weight.", "The d shell of Sc is wide enough to take in part of the neighbours' states, so its weight in the filled states and at the Fermi level can be too high.", "These states are calculated without spin–orbit coupling, which would split In 5p."], "caution": "The crystal's structure or ground state is in some doubt; see the notes after the results.", "values": {"filled_shells": {"Sc 3d": {"electrons_per_atom": 2.0, "centre_eV": -1.57, "lower_mark_eV": -5.3, "upper_mark_eV": -0.2}, "Zn 3d": {"electrons_per_atom": 9.9, "centre_eV": -7.57, "lower_mark_eV": -7.8, "upper_mark_eV": -7.4}, "In 5s": {"electrons_per_atom": 1.3, "centre_eV": -6.2, "lower_mark_eV": -8.5, "upper_mark_eV": -2.8}, "In 5p": {"electrons_per_atom": 3.0, "centre_eV": -2.7, "lower_mark_eV": -6.4, "upper_mark_eV": -0.8}}, "states_at_the_fermi_level_per_eV_per_atom": 0.55, "mean_states_per_eV_per_atom_in_ranges_from_the_fermi_level": {"−1.5 to 0 eV": 0.51, "−0.3 to 0 eV": 0.59, "0 to 0.3 eV": 0.53, "0 to 1.5 eV": 0.49}, "shares_at_the_fermi_level_percent": {"Sc 3d": 67, "In 5p": 17, "Zn 3d": 1, "In 5s": 1, "the rest": 14}, "states_at_the_fermi_level_per_eV_per_atom_of_its_element": {"Sc 3d": 1.11, "Zn 3d": 0.014, "In 5s": 0.009, "In 5p": 0.29}}, "structure": {"cell": {"a": 4.565, "c": 13.15}, "sites": [["Sc", "2a", 0, 0, 0], ["Sc", "2b", 0, 0, 0.25], ["Zn", "4f", "1/3", "2/3", 0.1346], ["In", "4f", "1/3", "2/3", 0.6201]], "relaxed_in": "r²SCAN", "starting_structure": "a calculated one from the Alexandria database"}, "ground_state": {"method": "r²SCAN", "program": "our DFT code", "energy_above_hull_meV_per_atom": 43, "magnetic_order": "antiferromagnetic", "kind_of_order_is_decided_in_this_method": false}, "notes_on_the_results": {"notes": ["Within 1.5 eV of the Fermi level the density of states, per eV and atom and averaged over about 0.1 eV, is highest (1.18) at the upper end of that range. Within 1.5 eV of the Fermi level it is lowest (0.34) at +0.95 eV.", "The remaining notes are on the crystal's structure and ground state.", "The crystal lies 43 meV per atom above another structure of this formula, one from OQMD in space group P6_3mc.", "The magnetic order is undecided, since the lowest states are too close to rank with confidence. DFT often gives a metal weak moments that the real one lacks, so this one's may not be real."]}, "run_times": {"this_property": ["Our DFT code, r²SCAN single point with density of states (24 atoms, 120 k-points, 675-point k-mesh for the density of states, spin-polarised): 2.2 min on 16 vCPUs (AMD EPYC)."]}}